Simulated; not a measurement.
{"formula": "Cr2AsTe6", "space_group": "P-31m", "property": "relaxed structure and formation energy", "method": {"name": "r²SCAN+rVV10", "program": "dft", "known_error": "On layered crystals in our tests, it missed measured formation enthalpies by 0.08 eV per atom and volumes by 1.9% on average. Its competing phases and elements may have used any of our builds. Put on one zero, their energies agreed within 0.13 meV per atom in nine of ten, but about one magnetic run in fifty ended in another state."}, "notes": ["A learned potential took the relaxation's first steps, and DFT finished it. No distortion of lower symmetry was looked for, except any that an order of spins or orbitals brings, so the crystal may be unstable against one.", "The values with spin–orbit coupling rest on a further run, with no atom moved and the spins started along c. All the others leave it out.", "The hull is built from a list of measured and predicted phases of these elements, in the same method. Most of those were relaxed by a learned potential and then loosely by DFT, which in a few left the potential's cell as it was.", "In our tests the cohesive energies of 22 transition metals missed by 0.4 eV per atom on average, and a compound carries its elements' errors in proportion.", "The states at the Fermi level are averaged over about 0.1 eV.", "The formation energy is relative to antiferromagnetic bcc Cr, grey As and trigonal Te.", "Our list of phases has no other structure of this formula, so none was compared.", "r²SCAN+rVV10 can give a metal moments that are too large, or that the real one lacks, and can choose the wrong order."], "structure": {"cell": {"a": 7.015, "c": 5.568}, "sites": [["Cr", "2c", "1/3", "2/3", 0], ["As", "1a", 0, 0, 0], ["Te", "6k", 0.3522, 0, 0.2651]], "relaxed_in": "r²SCAN+rVV10", "before_relaxation": {"source": "a calculated one from the Alexandria database", "space_group": "P-31m", "cell": {"a": 6.965, "c": 5.786}, "sites": [["Cr", "2c", "1/3", "2/3", 0], ["As", "1a", 0, 0, 0], ["Te", "6k", 0.3538, 0, 0.2564]]}}, "values": {"formation_energy_eV_per_atom": -0.23, "energy_above_hull_meV_per_atom": 32, "cohesive_energy_eV_per_atom": 3.07, "band_gap_eV": 0.0, "states_at_fermi_level_per_eV_per_atom": 0.38, "unenhanced_sommerfeld_coefficient_mJ_per_K2_per_mol_of_atoms": 0.91, "density_g_per_cm3": 6.61, "volume_Å3_per_atom": 26.36, "magnetic_order": "antiferromagnetic", "kind_of_order_is_decided_in_this_method": true, "net_moment_μB_per_formula_unit": 0.0, "formation_energy_with_spin_orbit_eV_per_atom": -0.234, "band_gap_with_spin_orbit_eV": 0.0, "states_at_fermi_level_with_spin_orbit_per_eV_per_atom": 0.38, "dimensions_of_bonding": 2, "is_polar": false, "nearest_neighbours_Å": {"Cr–Te": 2.71, "As–Te": 2.88}, "neighbours": {"Cr": "6 Te at 2.71 Å [CrTe₆ octahedron, angles 83 to 93°]", "As": "6 Te at 2.88 Å", "Te": "2 Cr at 2.71 Å and 1 As at 2.88 Å"}, "lowest_mixture_of_other_formulas": [{"formula": "CrAsTe3", "space_group": "C2/m", "share_of_atoms": 0.556, "formation_energy_eV_per_atom": -0.241, "structure_is_from": "our own calculations"}, {"formula": "Cr5Te8", "space_group": "C2/m", "share_of_atoms": 0.289, "formation_energy_eV_per_atom": -0.442, "structure_is_from": "the Materials Project"}, {"formula": "Te", "share_of_atoms": 0.156}], "energy_above_that_mixture_meV_per_atom": 32}, "notes_on_the_results": {"notes": ["The strongest bonds, judged by their lengths, form layers, and the shortest contact between those is Te–Te at 3.34 Å."]}, "run_times": {"relaxation_and_ground_state": ["The learned potential PET-OMat, first guess at the structure, which DFT may not use (9 atoms): 9 s on 4 vCPUs (AMD EPYC).", "r²SCAN+rVV10 single point, 2 runs (9 atoms): 12 s (4×4×4 k-mesh, spin-polarised) and 13 s (252 k-points, light settings) on 4 vCPUs (AMD EPYC).", "r²SCAN+rVV10 single point, 9 runs (spin-polarised, light settings): from 9 s (9 atoms, 252 k-points) to 22 s (18 atoms, 144 k-points) on 16 vCPUs (AMD EPYC), summing to 2.2 min.", "r²SCAN+rVV10 relaxation, 4 runs (spin-polarised): from 21 s (9 atoms, 441 k-points, 4 steps) to 39 s (18 atoms, 144 k-points, 7 steps) on 16 vCPUs (AMD EPYC), summing to 2.0 min.", "r²SCAN+rVV10 single point with band energies (18 atoms, 245 k-points, bands at 72 k-points, spin-polarised): 39 s on 16 vCPUs (AMD EPYC).", "r²SCAN+rVV10 single point with density of states (18 atoms, 48 k-points, 384-point k-mesh for the density of states, spin-polarised): 22 s on 16 vCPUs (AMD EPYC).", "r²SCAN+rVV10+SOC single point with density of states (18 atoms, 48 k-points, 384-point k-mesh for the density of states): 70 s on 16 vCPUs (AMD EPYC).", "Together these used 1.7 vCPU-hours."]}}